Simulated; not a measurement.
{"material": "LaGa₂ on β-Ga₂O₃(100)", "family": "contacts to zinc oxide and gallium oxide", "design": {"semiconductor": "beta-Ga2O3", "face": "(100)", "contact": "LaGa2"}, "name": "LaGa₂ on β-Ga₂O₃(100)", "semiconductor": "beta-Ga2O3", "semiconductor_face": "(100)", "contact": "LaGa2", "contact_structure": "relaxed from COD 8101139", "contact_space_group": "P6/mmm", "spin": "none, so any magnetic order is left out", "terminating_element": null, "segregated_element": null, "method": "Periodic cells of alternating semiconductor and contact, each with two interfaces and its own orientation of the contact, which takes the strain. The learned potential PET-MAD chose each cell's endings and arrangement. The DFT code then relaxed all but the semiconductor's middle in r²SCAN (PAW, 480 eV). A barrier joins r²SCAN's Fermi level to the bulk's HSE06 band edges through the electrostatic potential in that middle. It and the interface energy are means of the cell's two interfaces. The interface energy is against the bulk semiconductor and the strained contact, whose strain energy is the learned potential's, at the chemical potentials given, which are in the middle of any range that is left free, and against the pure element for any added atoms. That with no reservoir has each cell at the potentials that favour it least, of those that the two crystals allow. A relaxation has settled once its forces are under 0.12 eV/Å and the next step promises under 0.03 eV, or once they are under 0.35 eV/Å and two steps have gained under 0.03 eV.", "check_against_measurements": {"summary": "This method failed its comparison with measurements on such contacts. Against published electron barriers of 28 contacts on ZnO and β-Ga₂O₃, it was 0.57 eV off (root mean square), and 0.28 eV too low on average. The difference between two contacts was 0.75 eV off, which is worse than the 0.25 eV of predicting none, as it makes barriers vary with the metal far more than measured ones do. Compounds and interface energies are unchecked. That comparison came before the search was made to favour stoichiometric faces, and a rerun of most of its cases was still worse than predicting none. The calculated gaps of ZnO and β-Ga₂O₃ are only 2.50 and 4.19 eV, against a measured 3.35 (as quoted in Allen's thesis, University of Canterbury, 2008) and 4.88 (as quoted by Mock et al., Physical Review B 96, 245205, 2017), so hole barriers are probably too low. So these values are this method's, and aren't known to be a real contact's.", "properties": {}}, "notes": ["every interface is clean and at 0 K; the search lets the outer 3 to 4 Å of each crystal mix, which for a reactive metal can take up most or all of the contact, as that may be only 11 Å thick", "the search is short and can miss the lowest arrangement, and the barriers have no image lowering or band bending", "the k-mesh is shifted to leave out the zone's centre, so states at a band's very edge aren't sampled; a negative barrier means that the Fermi level lies in the band, and its size is rough", "in choosing the cells, any more or less O than a stoichiometric face has was priced at whichever end of the semiconductor's range of chemical potentials favours it least"], "caution": "Some of these results are doubtful; see the notes after them.", "electron_barrier_eV": 0.09, "hole_barrier_eV": 4.09, "hse06_band_gap_eV": 4.19, "interface_energy_J_per_m2": -0.49, "interface_energy_with_no_reservoir_J_per_m2": 0.52, "values_are": "means over the cells", "cells_without_a_result": 0, "barrier_standard_error_eV": 0.27, "barrier_standard_error_is": "from the 0.27 eV by which such a contact's cells usually scatter", "chemical_potentials_against_the_elements_eV": {"Ga": -0.62, "O": -3.07, "La": -1.23}, "cells": [{"contact_face": "(10-11)", "contact_strains_percent": [-0.4, -5.7], "area_angstrom2": 70.6, "formula": "Ga95La17O113", "electron_barrier_eV": 0.09, "hole_barrier_eV": 4.09, "interface_energy_J_per_m2": -0.49, "rough_electron_barriers_at_the_semiconductors_upper_and_lower_faces_from_the_field_in_its_middle_eV": [0.17, 0.02], "k_mesh": [4, 4, 1], "largest_force_eV_per_angstrom": 0.061, "relaxation_settled": true, "thickest_mixed_layer_angstrom": 2.8, "contact_atoms": 40, "contact_atoms_over_3.6_angstrom_from_the_semiconductors": 16, "structure_from_the_learned_potential": {"lattice_angstrom": [[6.077, 5.808, 0.0], [-6.077, 5.808, 0.0], [-1.781, -0.237, 42.303]], "species": ["La", "La", "La", "Ga", "Ga", "Ga", "Ga", "Ga", "Ga", "La", "Ga", "La", "O", "O", "O", "O", "O", "La", "La", "Ga", "Ga", "O", "O", "O", "O", "O", "O", "O", "Ga", "Ga", "O", "O", "Ga", "O", "O", "Ga", "Ga", "Ga", "Ga", "Ga", "O", "O", "O", "O", "O", "O", "O", "O", "Ga", "Ga", "Ga", "Ga", "Ga", "O", "Ga", "Ga", "Ga", "O", "O", "O", "O", "O", "O", "O", "O", "O", "O", "O", "O", "O", "O", "O", "Ga", "Ga", "Ga", "Ga", "Ga", "Ga", "Ga", "Ga", "O", "O", "O", "O", "O", "O", "O", "O", "Ga", "Ga", "Ga", "Ga", "Ga", "Ga", "Ga", "Ga", "O", "O", "O", "O", "O", "O", "O", "O", "O", "O", "O", "O", "O", "O", "O", "O", "Ga", "Ga", "Ga", "Ga", "Ga", "Ga", "Ga", "Ga", "O", "O", "O", "O", "O", "O", "O", "O", "Ga", "Ga", "Ga", "Ga", "Ga", "Ga", "Ga", "Ga", "O", "O", "O", "O", "O", "O", "O", "O", "O", "O", "O", "O", "O", "O", "O", "Ga", "Ga", "O", "Ga", "Ga", "Ga", "Ga", "Ga", "Ga", "O", "O", "O", "O", "O", "O", "O", "O", "Ga", "Ga", "Ga", "Ga", "Ga", "Ga", "O", "O", "Ga", "O", "O", "O", "O", "O", "Ga", "O", "O", "La", "O", "La", "O", "O", "La", "Ga", "O", "O", "O", "Ga", "La", "O", "O", "Ga", "Ga", "Ga", "Ga", "Ga", "Ga", "La", "Ga", "Ga", "La", "La", "Ga", "Ga", "Ga", "Ga", "Ga", "Ga", "La", "La", "La", "Ga", "Ga", "Ga", "Ga", "Ga", "Ga"], "cartesian_positions_angstrom": [[1.864, 7.862, -18.25], [-2.105, 7.891, -18.123], [-0.119, 2.015, -18.131], [-0.173, 5.327, -17.667], [-4.031, 5.464, -17.533], [3.934, 5.145, -17.125], [-2.036, 3.955, -16.348], [-0.067, 7.284, -15.812], [3.232, 7.235, -15.745], [1.455, 4.472, -15.165], [-2.702, 7.449, -15.196], [-4.667, 4.384, -14.578], [0.226, 6.246, -14.066], [2.808, 6.326, -14.014], [2.712, 2.973, -13.867], [-3.307, 6.224, -13.793], [0.136, 0.272, -13.65], [4.389, 4.829, -13.211], [-1.481, 4.81, -13.238], [1.471, 7.449, -13.132], [1.34, 1.636, -13.127], [-3.265, 3.11, -13.004], [0.07, 8.843, -12.984], [0.135, 3.101, -12.972], [1.496, 7.269, -11.204], [1.581, 1.545, -11.174], [-1.528, 1.626, -11.078], [-1.57, 7.458, -11.042], [-3.049, 2.934, -10.96], [-0.027, 8.759, -10.941], [4.5, 4.289, -10.928], [1.632, 4.154, -10.991], [-0.004, 2.948, -10.947], [-1.517, 4.316, -10.932], [1.499, 9.982, -10.914], [3.045, 2.878, -10.65], [-4.558, 5.774, -10.047], [1.54, 5.746, -10.055], [4.555, 5.954, -9.949], [-1.515, 5.933, -9.935], [0.024, 0.099, -9.017], [0.046, 5.872, -9.025], [3.016, 5.876, -9.0], [-3.068, 5.928, -9.008], [3.035, 8.663, -9.014], [-0.019, 8.664, -8.985], [0.024, 2.887, -8.999], [3.034, 2.879, -8.814], [-1.522, 2.918, -7.941], [1.521, 8.714, -7.936], [-1.474, 8.736, -7.823], [1.471, 2.921, -7.822], [0.01, 11.562, -7.035], [-1.518, 4.541, -7.1], [-3.046, 5.732, -7.039], [0.005, 5.755, -7.034], [3.033, 5.762, -7.033], [-4.558, 4.523, -7.076], [4.57, 4.562, -7.034], [1.51, 4.546, -7.01], [4.562, 7.163, -6.934], [1.52, 7.159, -6.913], [-1.503, 7.136, -6.904], [-4.573, 7.14, -6.887], [-3.036, 5.949, -5.085], [-0.002, 0.148, -5.075], [-0.002, 5.956, -5.074], [3.042, 5.96, -5.077], [-3.038, 8.578, -4.931], [0.0, 2.77, -4.931], [0.0, 8.578, -4.931], [3.038, 8.578, -4.931], [-1.519, 7.369, -4.864], [1.519, 1.561, -4.864], [1.519, 7.369, -4.864], [-1.519, 1.561, -4.864], [-3.038, 4.38, -4.054], [0.0, 10.188, -4.054], [0.0, 4.38, -4.054], [3.038, 4.38, -4.054], [-1.519, 4.423, -3.02], [-4.557, 4.423, -3.02], [1.519, 4.423, -3.02], [4.557, 4.423, -3.02], [-1.519, 7.234, -2.931], [-4.557, 7.234, -2.931], [1.519, 7.234, -2.931], [4.557, 7.234, -2.931], [0.0, 7.276, -1.897], [-3.038, 7.276, -1.897], [3.038, 7.276, -1.897], [0.0, 1.469, -1.897], [-1.519, 4.288, -1.087], [1.519, 10.096, -1.087], [1.519, 4.288, -1.087], [-1.519, 10.096, -1.087], [0.0, 3.079, -1.02], [-3.038, 3.079, -1.02], [3.038, 3.079, -1.02], [0.0, 8.886, -1.02], [0.0, 5.69, -0.913], [-3.038, 5.69, -0.913], [3.038, 5.69, -0.913], [0.0, 11.498, -0.913], [-1.519, 4.504, 0.913], [-4.557, 4.504, 0.913], [1.519, 4.504, 0.913], [4.557, 4.504, 0.913], [-1.519, 7.116, 1.02], [-4.557, 7.116, 1.02], [1.519, 7.116, 1.02], [4.557, 7.116, 1.02], [0.0, 5.907, 1.087], [-3.038, 5.907, 1.087], [3.038, 5.907, 1.087], [0.0, 0.099, 1.087], [-1.519, 2.918, 1.897], [1.519, 8.726, 1.897], [1.519, 2.918, 1.897], [-1.519, 8.726, 1.897], [0.0, 2.961, 2.931], [-3.038, 2.961, 2.931], [3.038, 2.961, 2.931], [0.0, 8.769, 2.931], [0.0, 5.772, 3.02], [-3.038, 5.772, 3.02], [3.038, 5.772, 3.02], [0.0, 11.58, 3.02], [1.519, 5.814, 4.054], [-1.519, 5.814, 4.054], [4.557, 5.814, 4.054], [-4.557, 5.814, 4.054], [0.0, 2.826, 4.864], [3.038, 8.634, 4.864], [-3.038, 8.634, 4.864], [0.0, 8.634, 4.864], [1.519, 1.616, 4.931], [-1.519, 1.616, 4.931], [-1.519, 7.424, 4.931], [1.519, 7.424, 4.931], [1.518, 4.235, 5.069], [-1.517, 4.239, 5.08], [-1.516, 10.045, 5.081], [1.515, 10.042, 5.068], [-3.062, 3.046, 6.906], [0.005, 3.058, 6.911], [3.038, 3.04, 6.908], [0.022, 8.848, 6.922], [3.027, 5.659, 7.019], [-3.058, 5.671, 6.993], [0.018, 11.452, 7.039], [1.527, 4.443, 7.021], [-1.541, 4.466, 7.027], [0.008, 5.649, 7.079], [4.558, 4.456, 7.032], [-4.549, 4.437, 7.041], [0.022, 1.467, 7.842], [2.971, 7.272, 7.873], [-3.046, 7.267, 7.868], [0.047, 7.283, 7.902], [4.541, 7.312, 8.843], [1.519, 1.49, 8.972], [-1.502, 10.108, 8.979], [-1.594, 4.381, 8.989], [1.552, 4.316, 8.999], [-1.509, 7.267, 8.915], [1.559, 10.134, 9.054], [1.519, 7.273, 9.054], [-0.024, 4.459, 9.869], [0.015, 10.158, 9.992], [3.068, 4.345, 10.01], [-3.034, 4.322, 10.121], [4.522, 7.233, 10.693], [1.436, 1.534, 10.878], [-0.129, 2.876, 10.912], [-0.098, 0.144, 10.986], [-1.493, 7.264, 10.787], [3.123, 5.897, 11.052], [-2.938, 8.613, 11.079], [-2.993, 5.966, 11.084], [-0.051, 8.583, 11.101], [3.095, 8.552, 11.148], [1.567, 7.2, 11.108], [0.005, 5.879, 11.123], [1.204, 1.782, 12.773], [-1.085, 9.778, 13.156], [1.841, 7.153, 13.108], [0.338, 3.83, 13.111], [-1.418, 7.44, 13.542], [1.19, 10.083, 13.405], [-3.421, 6.118, 13.552], [2.422, 8.805, 13.668], [-1.968, 3.872, 13.9], [2.428, 4.01, 14.204], [4.984, 6.0, 14.427], [-0.874, 7.34, 15.307], [2.809, 6.155, 15.054], [-1.568, 9.006, 15.845], [2.583, 8.455, 15.63], [2.502, 3.091, 15.873], [-0.184, 1.06, 15.798], [-1.634, 3.38, 15.826], [0.091, 5.541, 16.503], [-3.799, 6.443, 16.58], [0.21, 11.048, 17.86], [2.082, 8.605, 18.041], [-1.959, 5.06, 18.033], [2.193, 5.144, 17.998], [-1.784, 8.648, 18.281], [0.203, 2.864, 18.267], [4.218, 6.287, 18.652], [-3.925, 6.136, 19.093], [0.119, 5.998, 19.082], [-1.887, 2.054, 20.569], [2.192, 2.099, 20.778], [0.136, 7.92, 20.631], [2.182, 5.24, 21.324], [0.088, 11.074, 21.232], [-1.871, 5.218, 21.299], [0.099, 2.634, 21.854], [-1.861, 8.577, 21.862], [2.19, 8.384, 21.761], [0.183, 4.354, 23.692], [4.187, 4.48, 23.784], [-3.947, 4.35, 23.434]]}, "structure_relaxed_in_r2scan": {"lattice_angstrom": [[6.077, 5.808, 0.0], [-6.077, 5.808, 0.0], [-1.843, -0.253, 42.278]], "species": ["La", "La", "La", "Ga", "Ga", "Ga", "Ga", "Ga", "Ga", "La", "Ga", "La", "O", "O", "O", "O", "O", "La", "La", "Ga", "Ga", "O", "O", "O", "O", "O", "O", "O", "Ga", "Ga", "O", "O", "Ga", "O", "O", "Ga", "Ga", "Ga", "Ga", "Ga", "O", "O", "O", "O", "O", "O", "O", "O", "Ga", "Ga", "Ga", "Ga", "Ga", "O", "Ga", "Ga", "Ga", "O", "O", "O", "O", "O", "O", "O", "O", "O", "O", "O", "O", "O", "O", "O", "Ga", "Ga", "Ga", "Ga", "Ga", "Ga", "Ga", "Ga", "O", "O", "O", "O", "O", "O", "O", "O", "Ga", "Ga", "Ga", "Ga", "Ga", "Ga", "Ga", "Ga", "O", "O", "O", "O", "O", "O", "O", "O", "O", "O", "O", "O", "O", "O", "O", "O", "Ga", "Ga", "Ga", "Ga", "Ga", "Ga", "Ga", "Ga", "O", "O", "O", "O", "O", "O", "O", "O", "Ga", "Ga", "Ga", "Ga", "Ga", "Ga", "Ga", "Ga", "O", "O", "O", "O", "O", "O", "O", "O", "O", "O", "O", "O", "O", "O", "O", "Ga", "Ga", "O", "Ga", "Ga", "Ga", "Ga", "Ga", "Ga", "O", "O", "O", "O", "O", "O", "O", "O", "Ga", "Ga", "Ga", "Ga", "Ga", "Ga", "O", "O", "Ga", "O", "O", "O", "O", "O", "Ga", "O", "O", "La", "O", "La", "O", "O", "La", "Ga", "O", "O", "O", "Ga", "La", "O", "O", "Ga", "Ga", "Ga", "Ga", "Ga", "Ga", "La", "Ga", "Ga", "La", "La", "Ga", "Ga", "Ga", "Ga", "Ga", "Ga", "La", "La", "La", "Ga", "Ga", "Ga", "Ga", "Ga", "Ga"], "cartesian_positions_angstrom": [[1.996, 7.828, -18.194], [-2.046, 7.843, -18.074], [-0.016, 2.008, -18.085], [-0.073, 5.361, -17.671], [-3.959, 5.39, -17.588], [4.033, 5.146, -17.062], [-1.964, 3.973, -16.309], [-0.0, 7.259, -15.788], [3.234, 7.191, -15.669], [1.484, 4.422, -15.144], [-2.742, 7.441, -15.218], [-4.692, 4.394, -14.685], [0.258, 6.205, -14.038], [2.838, 6.3, -13.93], [2.713, 2.953, -13.755], [-3.309, 6.203, -13.792], [0.155, 0.259, -13.608], [4.423, 4.774, -13.274], [-1.498, 4.802, -13.285], [1.483, 7.436, -13.14], [1.36, 1.607, -13.108], [-3.27, 3.1, -12.948], [0.08, 8.812, -12.937], [0.128, 3.059, -12.904], [1.486, 7.266, -11.174], [1.589, 1.542, -11.124], [-1.538, 1.658, -10.999], [-1.579, 7.481, -10.979], [-3.056, 2.95, -10.984], [-0.027, 8.759, -10.967], [4.485, 4.297, -10.919], [1.606, 4.155, -10.903], [-0.016, 2.959, -10.958], [-1.524, 4.331, -10.916], [1.488, 9.978, -10.832], [3.035, 2.9, -10.651], [-4.566, 5.79, -10.02], [1.528, 5.771, -10.03], [4.542, 5.946, -9.958], [-1.525, 5.932, -9.939], [0.004, 0.094, -8.982], [0.026, 5.876, -8.984], [3.014, 5.874, -8.963], [-3.067, 5.918, -8.966], [3.028, 8.675, -8.983], [-0.026, 8.676, -8.956], [0.014, 2.895, -8.964], [3.029, 2.885, -8.793], [-1.531, 2.92, -7.941], [1.514, 8.726, -7.938], [-1.481, 8.739, -7.826], [1.467, 2.929, -7.823], [0.001, 11.56, -7.036], [-1.522, 4.529, -7.037], [-3.049, 5.726, -7.036], [-0.001, 5.751, -7.034], [3.029, 5.758, -7.03], [-4.567, 4.522, -7.021], [4.562, 4.551, -6.978], [1.505, 4.542, -6.96], [4.555, 7.164, -6.893], [1.515, 7.165, -6.882], [-1.51, 7.14, -6.866], [-4.576, 7.145, -6.858], [-3.04, 5.958, -5.053], [-0.004, 0.156, -5.042], [-0.004, 5.964, -5.041], [3.039, 5.968, -5.044], [-3.038, 8.578, -4.931], [0.0, 2.77, -4.931], [0.0, 8.578, -4.931], [3.038, 8.578, -4.931], [-1.519, 7.369, -4.864], [1.519, 1.561, -4.864], [1.519, 7.369, -4.864], [-1.519, 1.561, -4.864], [-3.038, 4.38, -4.054], [0.0, 10.188, -4.054], [0.0, 4.38, -4.054], [3.038, 4.38, -4.054], [-1.519, 4.423, -3.02], [-4.557, 4.423, -3.02], [1.519, 4.423, -3.02], [4.557, 4.423, -3.02], [-1.519, 7.234, -2.931], [-4.557, 7.234, -2.931], [1.519, 7.234, -2.931], [4.557, 7.234, -2.931], [0.0, 7.276, -1.897], [-3.038, 7.276, -1.897], [3.038, 7.276, -1.897], [0.0, 1.469, -1.897], [-1.519, 4.288, -1.087], [1.519, 10.096, -1.087], [1.519, 4.288, -1.087], [-1.519, 10.096, -1.087], [0.0, 3.079, -1.02], [-3.038, 3.079, -1.02], [3.038, 3.079, -1.02], [0.0, 8.886, -1.02], [0.0, 5.69, -0.913], [-3.038, 5.69, -0.913], [3.038, 5.69, -0.913], [0.0, 11.498, -0.913], [-1.519, 4.504, 0.913], [-4.557, 4.504, 0.913], [1.519, 4.504, 0.913], [4.557, 4.504, 0.913], [-1.519, 7.116, 1.02], [-4.557, 7.116, 1.02], [1.519, 7.116, 1.02], [4.557, 7.116, 1.02], [0.0, 5.907, 1.087], [-3.038, 5.907, 1.087], [3.038, 5.907, 1.087], [0.0, 0.099, 1.087], [-1.519, 2.918, 1.897], [1.519, 8.726, 1.897], [1.519, 2.918, 1.897], [-1.519, 8.726, 1.897], [0.0, 2.961, 2.931], [-3.038, 2.961, 2.931], [3.038, 2.961, 2.931], [0.0, 8.769, 2.931], [0.0, 5.772, 3.02], [-3.038, 5.772, 3.02], [3.038, 5.772, 3.02], [0.0, 11.58, 3.02], [1.519, 5.814, 4.054], [-1.519, 5.814, 4.054], [4.557, 5.814, 4.054], [-4.557, 5.814, 4.054], [0.0, 2.826, 4.864], [3.038, 8.634, 4.864], [-3.038, 8.634, 4.864], [0.0, 8.634, 4.864], [1.519, 1.616, 4.931], [-1.519, 1.616, 4.931], [-1.519, 7.424, 4.931], [1.519, 7.424, 4.931], [1.52, 4.228, 5.034], [-1.52, 4.232, 5.044], [-1.518, 10.038, 5.045], [1.516, 10.035, 5.035], [-3.063, 3.057, 6.871], [0.006, 3.064, 6.867], [3.042, 3.046, 6.875], [0.012, 8.856, 6.879], [3.032, 5.67, 6.962], [-3.06, 5.684, 6.956], [0.017, 11.47, 6.966], [1.526, 4.458, 7.017], [-1.538, 4.479, 7.019], [0.005, 5.67, 6.996], [4.562, 4.465, 7.033], [-4.555, 4.448, 7.047], [0.022, 1.468, 7.827], [2.966, 7.274, 7.862], [-3.04, 7.274, 7.871], [0.038, 7.285, 7.889], [4.542, 7.324, 8.796], [1.516, 1.518, 8.926], [-1.49, 10.133, 8.958], [-1.578, 4.409, 8.946], [1.544, 4.348, 8.961], [-1.507, 7.274, 8.895], [1.53, 10.156, 9.02], [1.509, 7.288, 8.994], [-0.022, 4.484, 9.879], [0.007, 10.172, 10.034], [3.069, 4.37, 9.991], [-3.039, 4.346, 10.071], [4.522, 7.262, 10.664], [1.425, 1.604, 10.865], [-0.137, 2.908, 10.876], [-0.07, 0.212, 10.912], [-1.498, 7.262, 10.796], [3.112, 5.938, 10.974], [-2.954, 8.612, 11.002], [-3.007, 5.979, 11.028], [-0.067, 8.584, 11.088], [3.088, 8.559, 11.028], [1.578, 7.234, 11.159], [0.012, 5.915, 11.094], [1.198, 1.863, 12.742], [-1.145, 9.578, 13.378], [1.88, 7.174, 13.09], [0.299, 3.888, 13.196], [-1.506, 7.232, 13.538], [1.13, 10.008, 13.381], [-3.572, 6.052, 13.499], [2.379, 8.797, 13.794], [-2.003, 3.831, 13.913], [2.408, 4.068, 14.232], [5.009, 5.888, 14.424], [-1.285, 7.055, 15.419], [2.874, 6.204, 15.1], [-1.621, 8.89, 15.811], [2.522, 8.477, 15.682], [2.442, 3.214, 15.961], [-0.176, 0.99, 15.798], [-1.627, 3.389, 15.916], [0.159, 5.498, 16.49], [-3.765, 6.513, 16.558], [0.266, 10.94, 17.837], [2.111, 8.527, 18.136], [-1.885, 4.932, 18.155], [2.251, 5.102, 18.029], [-1.75, 8.616, 18.315], [0.256, 2.774, 18.273], [4.296, 6.182, 18.72], [-3.858, 6.102, 19.042], [0.174, 5.952, 19.066], [-1.836, 1.977, 20.634], [2.218, 1.996, 20.789], [0.165, 7.859, 20.651], [2.216, 5.201, 21.327], [0.127, 11.041, 21.221], [-1.832, 5.215, 21.32], [0.154, 2.634, 21.858], [-1.844, 8.507, 21.878], [2.229, 8.371, 21.762], [0.215, 4.317, 23.715], [4.195, 4.388, 23.779], [-3.904, 4.335, 23.411]]}}], "notes_on_the_results": {"notes": ["in cell 1 one or more of the contact's atoms have at least four O neighbours, as in their oxide, which the mixed layer's thickness can miss; the barrier is that of this reacted interface", "at electron barriers under 0.31 eV the Fermi level is inside r²SCAN's own conduction band, whose electrons may hold the barrier up", "in its cell the two crystals have mixed, so the interface isn't abrupt: the barrier there is that of the mixed layer found, and not of the contact's own crystal and face, and the interface energy includes the heat of that reaction, as far as this thin cell and short search let it go", "the search could add or remove atoms at the chemical potentials given, as if from a reservoir, and the interface energy includes what that gained; had the two crystals been their only source, with pure elements left over, the same cells would give 0.52 J/m², or less if those elements reacted in turn", "the valence edge is the highest level on the k-mesh, without spin–orbit coupling, so the gap and the hole barrier may be a little over this method's converged values"]}, "run_times": ["structure search with the learned potential PET-MAD, 2 runs (212 to 225 atoms): 658 to 975 s each on 16 vCPUs (AMD EPYC, Intel Xeon).", "r²SCAN relaxation (225 atoms): 402 s on 16 vCPUs (AMD EPYC).", "r²SCAN single point (225 atoms): 1,038 s on 60 vCPUs (AMD EPYC)."]}